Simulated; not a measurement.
{"formula": "Ti2AgC", "space_group": "R-3m", "property": "optical response and colour of a metal", "method": {"name": "r²SCAN", "program": "dft", "known_error": "In our tests on 21 metals, its reflectance near 633 nm missed the measured one by 4 percentage points in the median, but by 19 to 28 in copper, TiN and AuAl₂, and in an earlier test by 38 in VN."}, "notes": ["The spectrum is that of independent particles, without local fields or spin–orbit coupling. The free electrons' damping isn't calculated, but taken as 0.1 eV. The transitions between bands are smeared by 0.1 eV, and their lifetimes, which would smooth peaks and dips, are left out.", "A reflectance is a flat surface's at normal incidence, and the colour is that of its mirror reflection in daylight. They and ε are means over polarisations. The film is free-standing and has that mean ε, and the sunlight is AM1.5G. The sphere is far smaller than the wavelength, and a value for a range is a mean over photon energy. The dip is the lowest clear local minimum from 390 to 750 nm, and its place is only rough.", "r²SCAN puts the filled d bands of Ag too high, so any transitions from them begin too low, in a true metal by some tenths of an eV. These are the figures of the magnetic order that is given, and can change much with that order. The plasma energy and colour can be far off if the moments are false.", "The lowest plasmon is taken as the first energy at which ε₁ rises through zero with an ε₂ under 2, or under 5 if that zero is sharp. The strongest peak of energy loss can lie far higher. Over 8 eV ε₁ often grazes zero, so the plasmon can be many eV wide, and another zero could have counted. Its energy hasn't been tested against measurement."], "caution": "The crystal's structure or ground state is in some doubt; see the notes after the results.", "values": {"unscreened_plasma_energy_of_free_electrons_eV": 3.17, "least_unscreened_plasma_energy_over_polarisations_eV": 2.25, "polarisation_of_plasmon_and_onset": "across c", "lowest_plasmon_eV": 11.68, "interband_onset_eV": null, "reflectance_percent": {"450 nm": 37, "550 nm": 37, "633 nm": 44, "650 nm": 49}, "permittivity_at_633_nm": {"ε1": -1.7, "ε2": 8.4}, "dip_in_reflectance": {"wavelength_nm": 430, "reflectance_percent": 32}, "interband_ε2": {"0.5 eV": 57, "0.75 eV": 68, "1 eV": 48, "1.25 eV": 29, "1.5 eV": 17, "2 eV": 8.0, "3 eV": 9.6, "5 eV": 9.1}, "plasmonic_quality_−ε1/ε2_at_633_nm": 0.21, "colour_CIELAB": {"L*": 69, "a*": -1, "b*": 0, "C*": 2}, "sunlight_absorbed_by_an_opaque_piece_percent": 44, "daylight_through_a_10_nm_film_percent": 40, "width_of_hyperbolic_range_eV": 0.0, "absorption_of_a_small_sphere_in_water_um2_per_um3": {"400 to 700 nm": 19, "700 to 1350 nm": 5.9}, "mean_interband_ε2_from_800_to_2500_nm": 45}, "structure": {"cell": {"a": 3.042, "c": 21.157}, "sites": [["Ti", "6c", 0, 0, 0.2213], ["Ag", "3a", 0, 0, 0], ["C", "3b", 0, 0, 0.5]], "relaxed_in": "r²SCAN", "starting_structure": "a calculated one from the Alexandria database"}, "ground_state": {"method": "r²SCAN", "program": "dft", "energy_above_hull_meV_per_atom": 53, "magnetic_order": "ferromagnetic", "kind_of_order_is_decided_in_this_method": false}, "notes_on_the_results": {"notes": ["The free electrons' plasma energy is 3.17 eV (3.5 across c and 2.2 along c). The plasmon is given for light polarised across c, where the crystal conducts best. That polarisation's ε₁ first rises through zero at 0.46 eV, but with an ε₂ of 84 that is too damped to count as a plasmon. The lowest zero that is sharp, or has little loss, is the plasmon at 11.68 eV.", "Up to 8 eV, the mean ε₂ of the transitions between bands has local peaks of 72 at 0.7 eV, 14 at 2.4 eV and 13 at 3.4 eV. For light polarised across c, the ε₂ of the transitions between bands is already over 1 at 0.3 eV, the lowest energy that is looked at, so no onset is given. A clear window, in which it stays under 1 just above the plasmon, is looked for only where the plasmon lies under 5 eV.", "Between 0.5 and 5 eV, a small sphere of it in water absorbs with its most prominent peak at 1.96 eV, where its cross-section for each volume is 24 μm² per μm³ and ε is −1.9 + 8.2i for the polarisation that absorbs most. By 5 eV that cross-section has risen further, to 52. The sphere's plasmon needs ε₁ near −3.5 and a small ε₂.", "From 4.28 eV to 5.47 eV, ε₁ is negative for one polarisation and positive for another, and that is the widest of several such stretches. But to count as hyperbolic it has to be larger in size than ε₂ in both, and no such range is 0.05 eV wide. Within that stretch it comes nearest at 4.92 eV, where ε is −1.2 + 8.6i across c and 2.9 + 12i along c.", "The remaining notes are on the crystal's structure and ground state.", "The magnetic order is undecided, since the lowest states are too close to rank with confidence. DFT often gives a metal weak moments that the real one lacks, so this one's may not be real."]}, "run_times": {"this_property": ["r²SCAN single point with independent-particle optics (4 atoms, 4,624 k-points, 2,312-point k-mesh for the optics, 53 bands, k·p interpolation between the k-points, spin-polarised): 45 s on 16 vCPUs (AMD EPYC)."]}}